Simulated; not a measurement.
{"formula": "ZrOF2", "space_group": "Pca2_1", "property": "infrared spectrum", "method": {"name": "r²SCAN+rVV10, from the harmonic vibrations at Γ and the Born charges, with the response to a field in r²SCAN", "program": "dft", "known_error": "In our tests of r²SCAN on 200 measured infrared and Raman lines of 41 crystals, half of the frequencies were within 1.6% and nine in ten within 7%, soft ones worst, but no intensity was compared with a measurement."}, "notes": ["By symmetry, the optical modes are 12A2, seen in Raman spectra alone; and 11A1 + 11B1 + 11B2, seen in both Raman and infrared spectra.", "Only a few kinds of bond are examined in naming a mode's motion, so it may also stretch others.", "The lines are at their harmonic, transverse frequencies. Stability away from Γ wasn't calculated. Intensities are areas, averaged over directions and for a mole of the formula as it's written. A relative one has the largest as 100, and is null where symmetry forbids the line. Brackets give the direction of the field that is absorbed. Only the main shares of the kinetic energy are given.", "The remaining notes are on the crystal's structure and ground state.", "The gap of a halide in r²SCAN+rVV10 is typically 25 to 35% too narrow, by our tests."], "caution": "Some of these results are doubtful; see the notes after them.", "values": {"infrared_active_lines": 33, "strongest_line_cm-1": 238, "its_intensity_km_per_mol": 370, "total_intensity_km_per_mol": 2472, "highest_polar_longitudinal_frequency_cm-1": 802, "lines": [{"frequency_cm-1": 81, "symmetry": "B2 (∥ b)", "relative_intensity": 0, "raman_active": true, "kinetic_energy": "Zr 52%, F 44%"}, {"frequency_cm-1": 85, "symmetry": "A1 (∥ c)", "relative_intensity": 7, "raman_active": true, "kinetic_energy": "F 57%, O 28%"}, {"frequency_cm-1": 101, "symmetry": "A2", "relative_intensity": null, "raman_active": true, "kinetic_energy": "Zr 63%, F 36%"}, {"frequency_cm-1": 135, "symmetry": "B1 (∥ a)", "relative_intensity": 2, "raman_active": true, "kinetic_energy": "Zr 81%"}, {"frequency_cm-1": 144, "symmetry": "A2", "relative_intensity": null, "raman_active": true, "kinetic_energy": "Zr 61%, F 27%"}, {"frequency_cm-1": 149, "symmetry": "B2 (∥ b)", "relative_intensity": 2, "raman_active": true, "kinetic_energy": "F 93%"}, {"frequency_cm-1": 187, "symmetry": "A1 (∥ c)", "relative_intensity": 13, "raman_active": true, "kinetic_energy": "F 80%"}, {"frequency_cm-1": 191, "symmetry": "A2", "relative_intensity": null, "raman_active": true, "kinetic_energy": "Zr 64%, F 33%"}, {"frequency_cm-1": 196, "symmetry": "A1 (∥ c)", "relative_intensity": 6, "raman_active": true, "kinetic_energy": "F 69%, Zr 22%"}, {"frequency_cm-1": 205, "symmetry": "B2 (∥ b)", "relative_intensity": 0, "raman_active": true, "kinetic_energy": "F 74%, Zr 22%"}, {"frequency_cm-1": 213, "symmetry": "B1 (∥ a)", "relative_intensity": 0, "raman_active": true, "kinetic_energy": "F 59%, O 21%, Zr 20%"}, {"frequency_cm-1": 223, "symmetry": "A2", "relative_intensity": null, "raman_active": true, "kinetic_energy": "F 59%, Zr 36%"}, {"frequency_cm-1": 238, "symmetry": "B1 (∥ a)", "relative_intensity": 100, "raman_active": true, "kinetic_energy": "F 40%, Zr 39%, O 21%"}, {"frequency_cm-1": 242, "symmetry": "A1 (∥ c)", "relative_intensity": 31, "raman_active": true, "kinetic_energy": "Zr 48%, O 28%, F 24%"}, {"frequency_cm-1": 254, "symmetry": "A1 (∥ c)", "relative_intensity": 66, "raman_active": true, "kinetic_energy": "Zr 56%, F 24%, O 19%"}, {"frequency_cm-1": 261, "symmetry": "B2 (∥ b)", "relative_intensity": 3, "raman_active": true, "kinetic_energy": "Zr 55%, F 33%"}, {"frequency_cm-1": 275, "symmetry": "B1 (∥ a)", "relative_intensity": 22, "raman_active": true, "kinetic_energy": "F 90%"}, {"frequency_cm-1": 284, "symmetry": "A2", "relative_intensity": null, "raman_active": true, "kinetic_energy": "F 59%, Zr 31%"}, {"frequency_cm-1": 296, "symmetry": "B1 (∥ a)", "relative_intensity": 2, "raman_active": true, "kinetic_energy": "F 45%, Zr 36%, O 19%"}, {"frequency_cm-1": 297, "symmetry": "B2 (∥ b)", "relative_intensity": 4, "raman_active": true, "kinetic_energy": "F 81%", "motion": "stretches Zr–F"}, {"frequency_cm-1": 302, "symmetry": "A1 (∥ c)", "relative_intensity": 5, "raman_active": true, "kinetic_energy": "F 89%", "motion": "stretches Zr–F"}, {"frequency_cm-1": 320, "symmetry": "B2 (∥ b)", "relative_intensity": 0, "raman_active": true, "kinetic_energy": "O 68%, F 23%"}, {"frequency_cm-1": 328, "symmetry": "A2", "relative_intensity": null, "raman_active": true, "kinetic_energy": "F 78%, Zr 22%", "motion": "stretches Zr–F"}, {"frequency_cm-1": 329, "symmetry": "B1 (∥ a)", "relative_intensity": 13, "raman_active": true, "kinetic_energy": "F 67%, O 31%"}, {"frequency_cm-1": 355, "symmetry": "A1 (∥ c)", "relative_intensity": 11, "raman_active": true, "kinetic_energy": "O 57%, F 30%"}, {"frequency_cm-1": 362, "symmetry": "A1 (∥ c)", "relative_intensity": 23, "raman_active": true, "kinetic_energy": "F 48%, O 37%, Zr 16%", "motion": "stretches Zr–O and Zr–F"}, {"frequency_cm-1": 375, "symmetry": "B2 (∥ b)", "relative_intensity": 18, "raman_active": true, "kinetic_energy": "F 60%, Zr 39%", "motion": "stretches Zr–F"}, {"frequency_cm-1": 385, "symmetry": "A2", "relative_intensity": null, "raman_active": true, "kinetic_energy": "F 55%, O 41%"}, {"frequency_cm-1": 390, "symmetry": "B1 (∥ a)", "relative_intensity": 61, "raman_active": true, "kinetic_energy": "F 70%, Zr 27%", "motion": "stretches Zr–F"}, {"frequency_cm-1": 393, "symmetry": "A2", "relative_intensity": null, "raman_active": true, "kinetic_energy": "F 64%, O 33%"}, {"frequency_cm-1": 406, "symmetry": "B2 (∥ b)", "relative_intensity": 17, "raman_active": true, "kinetic_energy": "F 87%", "motion": "stretches Zr–F"}, {"frequency_cm-1": 411, "symmetry": "A1 (∥ c)", "relative_intensity": 63, "raman_active": true, "kinetic_energy": "F 86%", "motion": "stretches Zr–F"}, {"frequency_cm-1": 440, "symmetry": "B1 (∥ a)", "relative_intensity": 9, "raman_active": true, "kinetic_energy": "O 50%, F 44%"}, {"frequency_cm-1": 443, "symmetry": "A2", "relative_intensity": null, "raman_active": true, "kinetic_energy": "F 82%", "motion": "stretches Zr–F"}, {"frequency_cm-1": 444, "symmetry": "B2 (∥ b)", "relative_intensity": 16, "raman_active": true, "kinetic_energy": "F 74%, Zr 25%", "motion": "stretches Zr–F"}, {"frequency_cm-1": 459, "symmetry": "A2", "relative_intensity": null, "raman_active": true, "kinetic_energy": "F 69%, O 29%", "motion": "stretches Zr–F"}, {"frequency_cm-1": 459, "symmetry": "B1 (∥ a)", "relative_intensity": 42, "raman_active": true, "kinetic_energy": "F 70%, Zr 17%", "motion": "stretches Zr–F"}, {"frequency_cm-1": 484, "symmetry": "A1 (∥ c)", "relative_intensity": 28, "raman_active": true, "kinetic_energy": "F 49%, Zr 31%, O 20%", "motion": "stretches Zr–F"}, {"frequency_cm-1": 501, "symmetry": "B1 (∥ a)", "relative_intensity": 14, "raman_active": true, "kinetic_energy": "F 64%, O 33%", "motion": "stretches Zr–F and Zr–O"}, {"frequency_cm-1": 525, "symmetry": "B2 (∥ b)", "relative_intensity": 0, "raman_active": true, "kinetic_energy": "O 94%", "motion": "stretches Zr–O"}, {"frequency_cm-1": 557, "symmetry": "A2", "relative_intensity": null, "raman_active": true, "kinetic_energy": "O 80%, F 18%", "motion": "stretches Zr–O"}, {"frequency_cm-1": 568, "symmetry": "A1 (∥ c)", "relative_intensity": 32, "raman_active": true, "kinetic_energy": "O 74%, F 20%", "motion": "stretches Zr–O"}, {"frequency_cm-1": 650, "symmetry": "A2", "relative_intensity": null, "raman_active": true, "kinetic_energy": "O 80%, F 19%", "motion": "stretches Zr–O"}, {"frequency_cm-1": 676, "symmetry": "B1 (∥ a)", "relative_intensity": 5, "raman_active": true, "kinetic_energy": "O 83%, F 16%", "motion": "stretches Zr–O"}, {"frequency_cm-1": 748, "symmetry": "B2 (∥ b)", "relative_intensity": 49, "raman_active": true, "kinetic_energy": "O 91%", "motion": "stretches Zr–O"}]}, "structure": {"cell": {"a": 5.267, "b": 7.444, "c": 4.997}, "sites": [["Zr", "4a", 0.0247, 0.1815, 0], ["O", "4a", 0.1449, 0.0388, 0.3427], ["F", "4a", 0.1831, 0.3361, 0.6978], ["F", "4a", 0.2063, 0.7037, 0.7941]], "relaxed_in": "r²SCAN+rVV10", "starting_structure": "a calculated one from the Open Quantum Materials Database"}, "ground_state": {"method": "r²SCAN+rVV10", "program": "dft", "energy_above_hull_meV_per_atom": 52, "magnetic_order": "none"}, "notes_on_the_results": {"notes": ["The Born charges, as means over directions and each element's atoms, are 4.80 for Zr, −2.22 for O and −1.29 for F. A line's dipole needn't follow from the mean Born charges, since their principal values run from 3.53 to 5.58 for Zr, from −2.94 to −0.95 for O and from −2.36 to −0.68 for F.", "In this method a strain lowers the structure's energy, so it is mechanically unstable, and these values are for it undistorted."]}, "run_times": {"this_property": ["r²SCAN+rVV10 finite-difference Γ-point phonons with their ground state (16 atoms, 75 k-points): 2.1 min on 16 vCPUs (Intel Xeon).", "r²SCAN DFPT permittivity and Born charges with their ground state (16 atoms, 75 k-points, further k-points of its own for the field's response): 9 s on 16 vCPUs (AMD EPYC).", "Together these used 37 vCPU-minutes."]}}